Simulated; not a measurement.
{"formula": "WMo3Se2S6", "space_group": "P-6m2", "property": "band gap", "method": {"name": "HSE06, without phonons or spin–orbit coupling, but for the values that name the coupling", "program": "dft", "known_error": "In our tests on 150 semiconductors to which it gave 1 to 4 eV, HSE06 missed the measured gap by 0.3 eV on average, and was up to about 1 eV too narrow in ionic ones."}, "notes": ["The change that spin–orbit coupling makes to the gap is from HSE06 made self-consistent with it."], "structure": {"cell": {"a": 3.203, "c": 25.239}, "sites": [["W", "1a", 0, 0, 0], ["Mo", "1b", 0, 0, 0.5], ["Mo", "2h", "1/3", "2/3", 0.2459], ["Se", "2h", "1/3", "2/3", 0.4329], ["S", "2g", 0, 0, 0.1846], ["S", "2g", 0, 0, 0.3072], ["S", "2h", "1/3", "2/3", 0.0615]], "relaxed_in": "r²SCAN+rVV10", "starting_structure": "a calculated one from the Alexandria database"}, "values": {"band_gap_eV": 1.17, "gap_type": "indirect", "valence_top_at": "Γ", "conduction_bottom_at": "K", "least_direct_gap_eV": 1.26, "least_direct_gap_at": "K", "band_gap_with_spin_orbit_eV": 1.12, "gap_type_with_spin_orbit": "direct, or nearly so", "least_direct_gap_with_spin_orbit_eV": 1.12}, "ground_state": {"method": "r²SCAN+rVV10", "program": "dft", "energy_above_hull_meV_per_atom": 10, "band_gap_eV": 0.81, "band_gap_with_spin_orbit_eV": 0.8, "magnetic_order": "none"}, "notes_on_the_results": {"notes": ["The remaining notes are on the crystal's structure and ground state.", "The crystal's relaxation began in space group P3m1 with 12 atoms in the primitive cell, and ended within 0.03 Å of the higher symmetry of space group P-6m2."]}, "run_times": {"this_property": ["HSE06 single point with band energies, 2 runs (12 atoms): 24 s (25 k-points, bands at 1 k-point) and 99 s (162 k-points, bands at 2 k-points) on 16 vCPUs (AMD EPYC).", "HSE06 single point (12 atoms, 162 k-points): 1.9 min on 16 vCPUs (AMD EPYC).", "HSE06+SOC single point with band energies (12 atoms, 25 k-points, bands at 1 k-point): 3.2 min on 16 vCPUs (AMD EPYC).", "Together these used 1.9 vCPU-hours."]}}